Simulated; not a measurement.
{"formula": "Hf2TiTe4", "space_group": "C2/m", "property": "magnetic ordering temperature, exchange couplings and magnons", "method": {"name": "r²SCAN linear response, with a classical Monte Carlo", "program": "The DFT code and UppASD 6.0.2"}, "notes": ["The spins are turned slightly, with all the electrons free to relax, and the energy is mapped on E = −Σ J e·e over pairs of unit vectors, so a positive J favours parallel spins.", "The Curie–Weiss temperature is much rougher than an ordering temperature, and can have the wrong sign where couplings compete.", "A coupling's neighbours are the number of such pairs that an atom of its first site has, on average.", "The values leave out spin–orbit coupling.", "The remaining notes are on the crystal's structure and ground state.", "r²SCAN+rVV10 can give a metal moments that are too large, or that the real one lacks, and can choose the wrong order."], "caution": "Some of these results are doubtful; see the notes after them.", "structure": {"cell": {"a": 14.995, "b": 3.871, "c": 6.999, "beta": 116.77}, "sites": [["Hf", "4i", 0.2518, 0, 0.2913], ["Ti", "2a", 0, 0, 0], ["Te", "4i", 0.106, 0, 0.4452], ["Te", "4i", 0.369, 0, 0.0384]], "relaxed_in": "r²SCAN+rVV10", "starting_structure": "a calculated one from the Alexandria database"}, "values": {"neel_temperature_K": 127, "mean_field_temperature_K": 197, "curie_weiss_temperature_K": 84, "model_keeps_the_order": true, "magnon_bandwidth_meV": 110, "mean_spins_with_what_they_induce_μB": {"Ti": 1.51}, "chief_couplings": [{"pair": "Ti–Ti", "distance_Å": 3.87, "neighbours": 2, "spins": "parallel", "J_meV": 15.6}, {"pair": "Ti–Ti", "distance_Å": 7.0, "neighbours": 2, "spins": "opposed", "J_meV": -0.7}, {"pair": "Ti–Ti", "distance_Å": 7.74, "neighbours": 4, "spins": "parallel", "J_meV": 1.9}, {"pair": "Ti–Ti", "distance_Å": 7.74, "neighbours": 2, "spins": "parallel", "J_meV": -0.2}, {"pair": "Ti–Ti", "distance_Å": 7.85, "neighbours": 4, "spins": "opposed", "J_meV": -2.1}, {"pair": "Ti–Ti", "distance_Å": 8.0, "neighbours": 4, "spins": "opposed", "J_meV": -0.7}, {"pair": "Ti–Ti", "distance_Å": 9.57, "neighbours": 4, "spins": "opposed", "J_meV": -0.5}]}, "ground_state": {"method": "r²SCAN+rVV10", "program": "dft", "energy_above_hull_meV_per_atom": 6, "magnetic_order": "antiferromagnetic"}, "notes_on_the_results": {"notes": ["In this calculation it is a metal.", "All of one atom's couplings add up to: Ti +50.8 meV. In such a sum each counts as positive where it favours this order. The model fades them out between 12 and 24 Å, and each sum is of the faded ones, though the chief couplings are given whole. In the model, parallel spins lie 15 meV per spin above this order, with the structure held.", "In the model this order is stable against every small turn, so no spiral, canting or other order lies lower. But the DFT code, with all the couplings that its k-mesh gives and none faded out, warned that the order is unstable. So it is doubtful that the order holds, though the model keeps it.", "The magnons are from linear spin-wave theory without anisotropy, and long waves travel at 19 km/s in the fastest direction. The long waves' speed in the slowest direction couldn't be settled. But the long waves depend too much on distant couplings for that to be given as a value. The higher magnons would be broadened by the electrons' spin flips.", "The response is on a k-mesh of 294 points, with a smearing of 0.1 eV.", "A metal's distant couplings converge slowly. In our test on 142 metals of up to 16 atoms, by the force theorem, a k-mesh 1.5 times as fine, with the couplings faded out by 36 Å, changed the mean-field temperature by a median 1%. It changed those stiffnesses and magnon speeds that we would give as values by a median 3%, and one in ten by over 14%, and it reversed the order's stability against small turns in 9 of the metals."]}, "run_times": {"this_property": ["r²SCAN single point (14 atoms, 48 k-points, spin-polarised, light settings): 20 s on 4 vCPUs (AMD EPYC).", "r²SCAN single point with exchange couplings (14 atoms, 294 k-points, spin-polarised): 13 min on 16 vCPUs (Intel Xeon).", "UppASD, classical Heisenberg Monte Carlo temperature scan with the model's ground state and spin waves (2 spins and 316 couplings per cell, supercells of some thousands of spins): 3.0 min on 2 vCPUs (AMD EPYC).", "Together these used 3.6 vCPU-hours."]}}